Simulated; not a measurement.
{"formula": "CsK2MoS4", "space_group": "Fmm2", "property": "Bader charges", "method": {"name": "r²SCAN+rVV10, with Bader's analysis of the density", "program": "our DFT code", "known_error": "In our tests on over 100 crystals, our DFT code's and VASP's mean charges of an element differed by 0.01 e in the median, and by about 0.3 e at most, in perchlorates, where our DFT code's match a calculation with all the electrons."}, "notes": ["Sites are numbered by element in the order of the structure's list, and are given only where an element's atoms differ by 0.05 e or more.", "A Bader charge is not an oxidation state: in a salt it's usually smaller, and in an alloy it also counts how the atoms share the space.", "Our own script averages the atoms' charges, and gives any maximum of the density on a bond between two like atoms of a non-metal or metalloid to those atoms.", "The remaining notes are on the crystal's structure and ground state.", "r²SCAN+rVV10 can choose the wrong magnetic order, or give one to a crystal that really has none."], "caution": "The crystal's structure or ground state is in some doubt; see the notes after the results.", "values": {"mean_charges_e": {"Cs": 0.79, "K": 0.82, "Mo": 1.55, "S": -1.0}, "charges_of_unlike_sites_e": {"S1": -1.04, "S2": -0.95}, "mean_basin_volumes_Å3": {"Cs": 36.8, "K": 22.3, "Mo": 15.5, "S": 36.7}}, "structure": {"cell": {"a": 9.982, "b": 11.701, "c": 8.349}, "sites": [["Cs", "4a", 0, 0, 0], ["K", "8b", 0.25, 0.25, 0.1024], ["Mo", "4a", 0, 0, 0.4986], ["S", "8c", 0, 0.1659, 0.3586], ["S", "8d", 0.1782, 0, 0.6587]], "relaxed_in": "r²SCAN+rVV10", "starting_structure": "a calculated one from the Alexandria database"}, "ground_state": {"method": "r²SCAN+rVV10", "program": "our DFT code", "energy_above_hull_meV_per_atom": 42, "magnetic_order": "antiferromagnetic"}, "notes_on_the_results": {"notes": ["The remaining notes are on the crystal's structure and ground state.", "In its magnetic order, a distortion strains the crystal by up to 0.3% and shifts atoms by up to 0.07 Å, which is averaged out in the structure that is given.", "Calculated moments can open a gap as narrow as this crystal's in one that is really a metal, as r²SCAN's do in TaSe₂, though a real gap may also be wider."]}, "run_times": {"this_property": ["Our DFT code, r²SCAN+rVV10 single point with Bader charges (32 atoms, 128 k-points, spin-polarised): 16 min on 16 vCPUs (Intel Xeon)."]}}